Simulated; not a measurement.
{"step": "NbCl2* → NbCl* + Cl*", "face": "NbSi₂(10-12)", "about": "Part of a network of reactions for the thermal atomic layer deposition of NbSi2 on itself. The slab was cut from the crystal at rev-vdW-DF2's lattice (a = 4.810, c = 6.607 Å), and is 7.6 Å thick, with its lowest 52% of atoms held and Si outermost. In rev-vdW-DF2 it had the lowest surface energy, by only 1 to 3%, of 24 endings of 6 low-index faces that aren't polar, each in its smallest cell, at chemical potentials midway between those of the film's equilibria with its two neighbouring solids. In rev-vdW-DF2's tests of this slab with Cl, CO and an adatom, a finer k-mesh than the energies' moved an energy of adsorption by up to 0.006 eV (0.5%), a wider cell (where the site was the same) by 0.01 eV (1.0%), and more held layers by 0.03 eV (2.5%), where the percentages are of those energies' mean size.", "method": "Plane-wave PAW DFT in our DFT code. rev-vdW-DF2 made the structures and vibrations, from starts that learned potentials proposed, and r²SCAN+rVV10, optB88-vdW and RPBE are single points on those structures. optB88-vdW is close kin to rev-vdW-DF2, so their agreement shows little, and RPBE has no dispersion, so it binds large fragments too weakly. A star marks what is adsorbed. Each fragment is alone in its cell on a clean face, where a film that grows is crowded and rough. Energies are electronic, with no zero-point energy unless they say so. The slab is Nb27Si60, with its lowest 45 atoms held, in a cell of 1.53 nm² by 25 Å, with a dipole correction. Its k-mesh is 2×2 shifted for structures and 3×3 shifted for energies, which are extrapolated from a Gaussian smearing of 0.2 eV. Each energy had a search for lower electronic states. rev-vdW-DF2's also tested for a magnet, and the other methods have spin only where it found one. Wavenumbers are with the slab held still, so by the reduced mass the stretch of a bond to one of its atoms is too low, by up to about half where that atom is much the lighter. Reactants and products are each at their lowest found, and apart, from runs that aren't among those timed here. Atoms count as bonded within 1.22 times the sum of their covalent radii plus 0.1 Å, and hollows of different stacking aren't told apart.", "search": "The learned potential PET-MAD began 18 scans and 40 guesses with the bonds half made, and refined the lowest, which it also tried at 24 other places. Another learned potential climbed from 32 copies of the lowest tops. DFT tried 3 of the lowest paths, and a lower one may exist. Moves between sites and conformers are taken to be faster than the step. One calculator jumped between all these structures, which is the likely cause of any warning on its trajectory's energy.", "known_errors": ["Against 15 barriers of small molecules on Ru, Rh, Ir and NiAl, derived from measurements (three are those of functionals that match molecular beams, one of them RPBE), the mean absolute error was 0.41 eV (46% of the mean size) in rev-vdW-DF2, 0.50 (55%) in r²SCAN+rVV10, 0.35 (39%) in optB88-vdW and 0.16 (18%) in RPBE. On average rev-vdW-DF2 put the 7 from the gas 0.56 eV (77%) too low, the 5 splittings on the surface 0.29 eV (31%) too low and the 3 recombinations 0.28 eV (22%) too high. In rev-vdW-DF2, 29 differences between them of over 0.2 eV (0.87 on average) were 58% off, and 86% had the right sign. So rev-vdW-DF2 missed our pass mark (0.2 eV and 25%, with differences under 50% off and 85% right in sign). RPBE met it. Trends between faces are barely tested. No measured case had a halogen, a precursor or a large ligand, or was on Mo or a silicide.", "In all 26 whole reactions that were checked against tabulated enthalpies (of metal halides, carbonyls and RuO₄), all four methods put the way from the gaseous precursor to the film too far uphill, by a mean 1.6 to 1.9 eV a molecule (47% to 57% of the mean size). Their spread doesn't show this error, and how it's shared among the steps is unknown.", "A random 162 steps were searched again on PET-MAD alone, about three times as hard and from another seed. In rev-vdW-DF2 its top was over 0.1 eV lower (about 14% of a typical barrier) in 24, and that much higher in 11. Only 10 of the lower ones were converged saddles that lead to the products, and those were at most 0.5 eV lower.", "As a test of the program alone, VASP made r²SCAN+rVV10 single points on the same structures for 1099 steps of smaller fragments without spin. Its barriers differed from our DFT code's by a mean 0.004 eV (0.6% of their mean size), and by at most 0.03."], "outcome": "The top is a saddle that was converged on DFT's forces, with a negative curvature along its mode. DFT relaxations from its two sides gave the structures before and after it. Those could stop at 0.05 eV/Å, so either may be a shelf and no true minimum.", "top_above_the_reactants_eV": {"rev-vdW-DF2": 0.34, "r²SCAN+rVV10": 0.25, "optB88-vdW": 0.31, "RPBE": -0.32, "range": "0.66 eV, 216% of their mean size (0.09 eV without RPBE)"}, "reaction_energy_eV": {"rev-vdW-DF2": -0.12, "r²SCAN+rVV10": -0.27, "optB88-vdW": -0.09, "RPBE": -0.66, "range": "0.57 eV, 200% of their mean size (0.18 eV without RPBE)", "signs": "agree"}, "rates": {"about": "By transition-state theory, at kT/h over the highest in free energy of the top and the two sides, with no tunnelling, diffusion or count of equivalent paths. Where two fragments meet, a constant is per site, and is to be multiplied by both coverages. The adsorbate's atoms vibrate harmonically on a rigid slab, with imaginary modes and those under 50 cm⁻¹ raised to that, which understates the entropy of what is loosely bound.", "°C": [200, 300, 400], "forward": {"rev-vdW-DF2_zero_point_change_to_the_top_eV": -0.02, "rev-vdW-DF2_prefactor_over_the_top_at_300_°C_per_s": "2.3e+13", "log10_rate_constant_per_s": {"rev-vdW-DF2": [9.9, 10.5, 11.0], "r²SCAN+rVV10": [10.8, 11.3, 11.6], "optB88-vdW": [10.2, 10.7, 11.2], "RPBE": [13.0, 13.1, 13.1], "range": [3.1, 2.6, 2.1], "range_without_RPBE": [0.9, 0.8, 0.6]}}, "backward": {"rev-vdW-DF2_zero_point_change_to_the_top_eV": -0.01, "rev-vdW-DF2_prefactor_over_the_top_at_300_°C_per_s": "3.9e+12", "log10_rate_constant_per_s": {"rev-vdW-DF2": [7.7, 8.6, 9.2], "r²SCAN+rVV10": [7.1, 8.1, 8.8], "optB88-vdW": [8.3, 9.1, 9.6], "RPBE": [5.2, 6.5, 7.4], "range": [3.1, 2.6, 2.2], "range_without_RPBE": [1.2, 1.0, 0.8]}}}, "in_rev-vdW-DF2": {"apart": {"NbCl2*": "Nb to 3 Nb and 3 Si; Cl to 2 Nb; Cl to 1 Nb", "NbCl*": "Nb to 2 Nb and 5 Si", "Cl*": "Cl to 1 Nb and 1 Si"}, "along_the_path": {"before": {"eV_against_the_top_on_the_structures_mesh": -0.06, "parting_Nb1–Cl3_Å": 2.7, "bonded": "Nb to 2 Nb and 5 Si; Cl to 1 Si"}, "top": {"eV_against_the_top_on_the_structures_mesh": 0.0, "parting_Nb1–Cl3_Å": 3.38, "bonded": "Nb to 2 Nb and 5 Si; Cl to 1 Si"}, "after": {"eV_against_the_top_on_the_structures_mesh": 0.0, "parting_Nb1–Cl3_Å": 3.54, "bonded": "Nb to 2 Nb and 5 Si; Cl to 1 Si"}}, "at_the_top": {"bonds_to_the_slab_Å": {"Nb1–Si(s)": [2.52, 2.62, 2.65, 2.73, 2.83], "Nb1–Nb(s)": [3.05, 3.31], "Cl3–Si(s)": [2.14]}, "own_bonds_Å": {"Nb1–Cl2": 2.31}, "bader_charge_e": -0.19, "bader_charges_e": {"Nb1": 1.09, "Cl2": -0.55, "Cl3": -0.72}, "work_function_eV": {"clean": 4.98, "with_it": 5.31}, "d_band_centre_of_the_bonded_atoms_when_clean_eV": 0.64, "largest_move_of_a_slab_atom_Å": 0.51, "wavenumbers_cm-1": "28 44 65 74 115 171 189 292 382", "structure_Å": "Nb1 0.00 0.00 0.98; Cl2 0.36 0.46 3.22; Cl3 -0.34 -3.12 2.22; Si(s) -0.28 -0.05 -1.63; Nb(s) 0.49 2.48 -0.72; Nb(s) -2.65 -1.03 -0.72; Si(s) 1.53 -1.56 -0.65; Si(s) 2.32 0.78 -0.03; Si(s) -0.72 -2.61 0.18; Si(s) -1.91 1.38 0.07"}}, "notes": ["In RPBE the top lies below the reactants or the products, so the barrier is only the rise to the higher of those."], "doubts": ["Some of these results are doubtful; see the notes after them."], "notes_on_the_results": {"doubts": ["NbCl2* moves an atom of the slab by 1.6 Å, so it doesn't simply lie on the face as that was cut.", "On a rigid slab the saddle has no imaginary mode, so its lowest one is left out of the rates."]}, "run_times": ["a search for a fragment's poses with the learned potential PET-MAD (90 atoms): 656 s on 16 vCPUs (AMD EPYC).", "a search for a step's saddles with the learned potential PET-MAD (90 atoms): 502 s on 16 vCPUs (AMD EPYC).", "rev-vdW-DF2 search for a saddle and its ends in our DFT code, with the learned potential PET-MAD choosing the steps (90 atoms): 1,105 s on 16 vCPUs (AMD EPYC).", "rev-vdW-DF2 relaxation of a slab in our DFT code (87 atoms): 33 s on 16 vCPUs (AMD EPYC).", "rev-vdW-DF2 single point on a slab in our DFT code, with a search for lower electronic states, 3 runs (87 to 90 atoms): 16 to 364 s each on 16 vCPUs (AMD EPYC, Intel Xeon).", "r²SCAN+rVV10 single point on a slab in our DFT code, with a search for lower electronic states, 2 runs (87 to 90 atoms): 89 to 159 s each on 16 vCPUs (AMD EPYC).", "optB88-vdW single point on a slab in our DFT code, with a search for lower electronic states, 2 runs (87 to 90 atoms): 48 to 73 s each on 16 vCPUs (AMD EPYC).", "RPBE single point on a slab in our DFT code, with a search for lower electronic states, 2 runs (87 to 90 atoms): 24 to 38 s each on 16 vCPUs (AMD EPYC).", "searches for saddles and their ends with a learned potential, and not DFT (90 atoms): 14 s on one shared H100.", "rev-vdW-DF2 force constants of an adsorbate by finite differences in our DFT code (90 atoms): 326 s on 16 vCPUs (AMD EPYC)."]}